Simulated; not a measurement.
{"formula": "Ag2HgSnSe2S2", "space_group": "C2", "property": "surface energy and band edges", "of": {"face": "(2 0 -1)", "terminations": ["half a plane of Hg, with S at 0.69 Å beneath it as cut", "half a plane of Hg, with S at 0.69 Å beneath it as cut"]}, "method": {"name": "r²SCAN+rVV10 on a slab", "program": "dft"}, "notes": ["The cut leaves half of one plane on each side, and a face that ends in a whole plane can have very different values.", "The cut breaks 5.1 Ag–S (2.51 Å), 2.6 Hg–S (2.63 Å) and 2.6 Hg–Se (2.64 Å) bonds per nm², for the two new faces together.", "The slab's two sides end in the same planes, but their atoms may lie differently, so its energy and stress are their means, and any pair of numbers has one for each.", "The slab is bare and stoichiometric. A learned potential (PET-OMat) chose its cut and starting positions, from which r²SCAN+rVV10 relaxed it, with its middle held.", "The values leave out spin–orbit coupling.", "The remaining notes are on the crystal's structure and ground state.", "The ground state's two gaps alone don't show whether spin–orbit coupling has inverted the bands.", "r²SCAN+rVV10 puts Cu's and Ag's filled d levels too high, so such a compound's gap is typically 0.6 to 1.1 eV too narrow, and can close."], "caution": "Some of these results are doubtful; see the notes after them.", "structure": {"cell": {"a": 13.379, "b": 5.81, "c": 5.873, "beta": 115.6}, "sites": [["Ag", "4c", 0.2463, 0, 0.2898], ["Hg", "2a", 0, 0.5577, 0], ["Sn", "2b", 0, 0.0416, 0.5], ["Se", "4c", 0.1335, 0.7855, 0.8565], ["S", "4c", 0.1155, 0.2673, 0.3618]], "relaxed_in": "r²SCAN+rVV10", "starting_structure": "a calculated one from the Open Quantum Materials Database", "slab": {"atoms": 48, "thickness_A": 15.8, "surface_cell": {"a": 7.33, "b": 11.01, "gamma": 75.7}}}, "values": {"mean_surface_energy_J_per_m2": null, "ionisation_energy_eV": null, "electron_affinity_eV": null}, "ground_state": {"method": "r²SCAN+rVV10", "program": "dft", "energy_above_hull_meV_per_atom": 29, "magnetic_order": "none"}, "notes_on_the_results": {"notes": ["More than 3.5 Å below the face, neighbouring atoms move 0.7 Å against each other as the slab relaxes, so it may no longer be a piece of this crystal. So its figures are unreliable, and none is given as a value."], "on_the_method": {"known_error": "None applies, since it gives no value."}}, "run_times": {"this_property": ["The learned potential PET-OMat, first guess at the structure, which DFT may not use (8 atoms): 11 s on 4 vCPUs (AMD EPYC).", "The learned potential PET-OMat, screening and relaxations of candidate slabs, 3 runs (at most 128 atoms): from 82 s (1 face) to 5.4 min (15 faces) on 16 vCPUs (AMD EPYC), summing to 8.2 min.", "r²SCAN+rVV10 relaxation in a fixed cell, 7 runs (cell with vacuum): from 40 s (32 atoms, 16 k-points, 5 steps) to 2.9 min (64 atoms, 12 k-points, 7 steps) on 16 vCPUs, summing to 11 min.", "r²SCAN+rVV10 single point, 18 runs: from 19 s (16 atoms, 105 k-points) to 4.0 min (64 atoms, 40 k-points, cell with vacuum) on 16 vCPUs, summing to 23 min.", "r²SCAN+rVV10 single point, 2 runs: 28 s (24 atoms, 9 k-points, cell with vacuum) and 32 s (8 atoms, 150 k-points) on 4 vCPUs (AMD EPYC).", "r²SCAN+rVV10 single point with band energies, 2 runs (cell with vacuum): 67 s (32 atoms, 25 k-points, bands at 28 k-points) and 3.0 min (64 atoms, 12 k-points, bands at 17 k-points) on 16 vCPUs.", "r²SCAN+rVV10 single point with band energies, 2 runs (8 atoms, bands at 1 k-point): 14 s (75 k-points) and 19 s (5×5×5 k-mesh) on 4 vCPUs (AMD EPYC).", "HSE06 single point with band energies, 2 runs (8 atoms, 75 k-points): 34 s (bands at 1 k-point) and 36 s (bands at 5 k-points) on 16 vCPUs (AMD EPYC).", "HSE06 single point, 2 runs: 72 s (8 atoms, 75 k-points) and 8.8 min (24 atoms, 9 k-points, cell with vacuum) on 16 vCPUs (AMD EPYC).", "HSE06 single point (48 atoms, 6 k-points, cell with vacuum): 26 min on 32 vCPUs (AMD EPYC).", "Together these used 29 vCPU-hours.", "These runs were for 5 cuts of its faces together."]}}